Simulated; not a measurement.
{"formula": "UBr4F", "space_group": "I4/m", "property": "magnetic ground state among collinear orders", "method": {"name": "r²SCAN+rVV10", "program": "dft", "known_error": "On compounds of Ce, Yb and the actinides in our tests, it told rightly whether a magnet has a net moment or is an antiferromagnet in 29 of 41, and gave moments to 30 of 43 that have no magnetic order. Its competing phases and elements may have used any of our builds. Put on one zero, their energies agreed within 0.13 meV per atom in nine of ten, but about one magnetic run in fifty ended in another state."}, "notes": ["The moments are spins alone, and a site's is that within a sphere whose radius is about 0.4 of its atom's shortest bond.", "The values with spin–orbit coupling rest on a further run, with no atom moved and the spins started along c. All the others leave it out. A small change in an actinide's spin doesn't show that the coupling matters little.", "A partly filled 5f shell has several states in r²SCAN, and a calculation can end in one that is up to 0.1 eV per atom above the lowest, with another gap and another ranking of the magnetic orders.", "The moments on uranium are the spins alone, without the orbital moment, which opposes the spin and is usually as large or larger. The real moments on uranium, and their order, may be quite different, or they may vanish.", "r²SCAN puts the filled 5f levels of uranium too high and the empty ones too low, so the real gap may be much wider than r²SCAN's, as it was by 1.5 to 2 eV in our tests of three dioxides.", "With spin–orbit coupling a gap in r²SCAN+rVV10 is usually too narrow, so it needn't be nearer the real one than the gap without."], "caution": "Some of these results are doubtful; see the notes after them.", "structure": {"cell": {"a": 9.268, "c": 4.458}, "sites": [["U", "2a", 0, 0, 0], ["Br", "8h", 0.0746, 0.2742, 0], ["F", "2b", 0, 0, 0.5]], "relaxed_in": "r²SCAN+rVV10", "starting_structure": "a calculated one, made by putting other elements into a structure from the Materials Project or the Crystallography Open Database and relaxing it with the learned potential PET-OMat"}, "values": {"magnetic_order": "antiferromagnetic", "kind_of_order_is_decided_in_this_method": true, "net_moment_μB_per_formula_unit": 0.0, "site_moments_μB": {"U": [1.05, -1.05], "Br": [0.05, -0.05]}, "with_spin_orbit": {"sizes_of_spin_moments_μB": {"U": 0.95}}, "without_it_on_the_same_k_points": {"sizes_of_spin_moments_μB": {"U": 1.05}}, "list_of_orders": [{"order": "the ground state's order (spins opposed in all of the U–U pairs at 4.46 Å and half at 6.92 Å)", "energy_meV_per_magnetic_atom": -0.7}, {"order": "spins opposed in none of the U–U pairs at 4.46 Å and all at 6.92 Å", "energy_meV_per_magnetic_atom": -0.2}, {"order": "spins opposed in none of the U–U pairs at 4.46 Å and half at 6.92 Å", "energy_meV_per_magnetic_atom": -0.2}, {"order": "parallel spins", "energy_meV_per_magnetic_atom": 0}]}, "ground_state": {"method": "r²SCAN+rVV10", "program": "dft", "energy_above_hull_meV_per_atom": 9}, "notes_on_the_results": {"notes": ["By their coarse meshes of k-points, the list's energies can be several meV off.", "The lowest orders that were compared lie within 1 meV per magnetic atom of each other, so in this method the crystal would order only below about 10 K, if at all, unless other pairs of spins couple more strongly.", "Spins are opposed in all of the U–U pairs at 4.46 Å. The spins form alternating (101) layers, 4.0 Å apart. The pairs that F bridges at over 140° are U–F–U at 4.46 Å (180°), all opposed.", "This is the lowest state found from nine collinear starts. The list's distances and energies, per U, are from rougher runs with fewer k-points, on the structure relaxed from parallel spins. With the full k-points, and relaxed only where that promised a gain, this state lies 0.7 meV per U below parallel spins. Relaxing this order promised next to no gain, so its structure is the one to which the parallel start relaxed. The list leaves out the state without moments, which lies at +676."]}}